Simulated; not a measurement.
{"formula": "Ag3NiPd3O8", "space_group": "C2/m", "property": "magnetocrystalline anisotropy and orbital moments", "method": {"name": "r²SCAN with spin–orbit coupling, by second variation with a local stand-in for r²SCAN's exchange–correlation kernel in the spins' response", "program": "dft", "known_error": "On 20 ferromagnetic metals in our tests, given their measured structures and orders, it had the measured easy direction for 15 and the anisotropy constant within a factor of two for 10, but another order can reverse its sign."}, "notes": ["These values belong to the calculated collinear order, which may well not be the real one, and another order would have others.", "The finest k-mesh has 1,728 points, with 108 empty bands and a smearing of 0.1 eV.", "An element's sites are numbered as they come in the structure.", "The remaining notes are on the crystal's structure and ground state.", "r²SCAN+U can choose the wrong magnetic order, or give one to a crystal that really has none."], "caution": "The crystal's structure or ground state is in some doubt; see the notes after the results.", "values": {"anisotropy_constant_MJ_per_m3": null}, "structure": {"cell": {"a": 10.59, "b": 6.074, "c": 6.277, "beta": 113.9}, "sites": [["Ag", "2a", 0, 0, 0], ["Ag", "4e", 0.25, 0.25, 0], ["Ni", "2c", 0, 0, 0.5], ["Pd", "2d", 0, 0.5, 0.5], ["Pd", "4f", 0.25, 0.25, 0.5], ["O", "4i", 0.2138, 0, 0.6918], ["O", "4i", 0.2926, 0, 0.3141], ["O", "8j", 0.0425, 0.2491, 0.3188]], "relaxed_in": "r²SCAN+U (U = 2.4 eV on Ni)", "starting_structure": "a calculated one from the Alexandria database"}, "ground_state": {"method": "r²SCAN+U", "program": "dft", "energy_above_hull_meV_per_atom": 113, "magnetic_order": "ferromagnetic", "kind_of_order_is_decided_in_this_method": false}, "notes_on_the_results": {"notes": ["None of the figures below is given as a value, since it is an oxide or a halide that comes out as a metal, which is often false and then spoils the anisotropy.", "Spin–orbit coupling is added to the collinear state by second variation. In r²SCAN the spin moments within atomic spheres are Ni 1.62, Pd2 −0.05, O1 0.05, O3 0.07 μB. This calculation leaves out the U, so its moments and gap differ from the ground state's. The net spin moment gives μ₀M = 0.12 T.", "The easiest direction comes out as b. Spins along [0.77 0 1] cost 0.0038 meV per magnetic atom more, and along [−0.32 0 1], the hardest, 0.0219. The barrier between the first two is K = 0.0033 MJ/m³, to within about 0.0012 from the k-points and their smearing.", "Orbital moments within atomic spheres, in second variation, with the spins along b and then along [0.77 0 1], and positive where parallel to the atom's spin: Ni 0.073 and 0.073; Pd1 0.004 and 0.001; Pd2 0.005 and 0.009 μB.", "The remaining notes are on the crystal's structure and ground state.", "The magnetic order is undecided, since the lowest states are too close to rank with confidence.", "The crystal comes out as a metal with its U, which suits insulators: a U favours moments, and an order of charges or orbitals that would open a gap can be missed."]}, "run_times": {"this_property": ["r²SCAN single point with force-theorem magnetic anisotropy, 2 runs (15 atoms, 6×6×6 k-mesh, spin-polarised): 1.9 min and 5.0 min (12×12×12 k-mesh for the non-self-consistent bands) on 16 vCPUs (Intel Xeon).", "pymatgen, Ewald sums of magnetic dipoles: 2 s on 4 vCPUs (Intel Xeon).", "Together these used 1.8 vCPU-hours."]}}